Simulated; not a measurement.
{"formula": "Nd3NiGaS7", "space_group": "P6_3", "property": "surface energy and band edges", "of": {"face": "(1 1 -2 1)", "terminations": ["S, with NiS at 0.24 Å beneath it as cut", "S, with S at 0.47 Å beneath it as cut"]}, "method": {"name": "r²SCAN on a slab", "program": "our DFT code"}, "notes": ["The cut isn't flat, but goes round some atoms.", "The cut breaks 10.3 Nd–S (2.84 to 3.09 Å), 2.2 Ni–S (2.45 to 2.53 Å) and 0.7 Ga–S (2.27 Å) bonds per nm², for the two new faces together.", "The slab's two sides differ, so its energy and stress are their means, and any pair of numbers is in the order of the terminations.", "The slab is bare and stoichiometric. A learned potential (PET-OMat) chose its cut.", "The remaining notes are on the crystal's structure and ground state.", "Nd is calculated as trivalent, with its 4f electrons held in the core, so their moment and levels are left out. Its PAW file is pslibrary's, regenerated with an added f projector that was set by agreement with VASP.", "r²SCAN can choose the wrong magnetic order, or give one to a crystal that really has none."], "caution": "Some of these results are doubtful; see the notes after them.", "values": {"mean_surface_energy_J_per_m2": null, "ionisation_energy_eV": null, "electron_affinity_eV": null}, "structure": {"cell": {"a": 9.881, "c": 6.208}, "sites": [["Nd", "6c", 0.1554, 0.3757, 0], ["Ni", "2a", 0, 0, 0.3222], ["Ga", "2b", "1/3", "2/3", 0.4235], ["S", "2b", "1/3", "2/3", 0.7846], ["S", "6c", 0.0915, 0.5686, 0.2765], ["S", "6c", 0.0962, 0.2265, 0.5836]], "relaxed_in": "r²SCAN", "starting_structure": "a calculated one from the Materials Project", "slab": {"atoms": 120, "thickness_A": 19.3, "surface_cell": {"a": 11.67, "b": 11.67, "gamma": 94.3}}}, "ground_state": {"method": "r²SCAN", "program": "our DFT code", "energy_above_hull_meV_per_atom": 0, "magnetic_order_without_4f_moments": "antiferromagnetic"}, "notes_on_the_results": {"notes": ["Those differ slightly, which adds to the error of any difference between the runs, and can by itself fail a check.", "As cut, the slab has an electric field inside, from a polar cut or from charge that passes between its sides, and it wasn't relaxed. Another termination of this face needn't have one. Such a field tilts a slab's levels, and makes its energy depend on its thickness. So its figures are unreliable, and none is given as a value.", "The remaining notes are on the crystal's structure and ground state.", "Without a U, the gap in r²SCAN of a compound with moments on an open d shell can be several times too narrow."], "on_the_method": {"known_error": "None applies, since it gives no value."}}, "run_times": {"this_property": ["The learned potential PET-OMat, first guess at the structure, which DFT may not use (24 atoms): 11 s on 4 vCPUs (AMD EPYC).", "The learned potential PET-OMat, screening and relaxations of candidate slabs, 5 runs: from 62 s (at most 96 atoms, 1 face) to 4.8 min (at most 96 atoms, 12 faces) on 16 vCPUs, summing to 11 min.", "Our DFT code, r²SCAN relaxation in a fixed cell, 5 runs (spin-polarised, cell with vacuum): from 67 s (48 atoms, 6 k-points, 7 steps) to 4.7 min (72 atoms, 12 k-points, 6 steps) on 16 vCPUs (AMD EPYC), summing to 13 min.", "Our DFT code, r²SCAN single point, 25 runs (spin-polarised): from 20 s (24 atoms, 36 k-points) to 25 min (96 atoms, 30 k-points, cell with vacuum) on 16 vCPUs (AMD EPYC), summing to 94 min.", "Our DFT code, r²SCAN single point (120 atoms, 25 k-points, spin-polarised, cell with vacuum): 20 min on 32 vCPUs (AMD EPYC).", "Our DFT code, r²SCAN single point with band energies, 4 runs (spin-polarised): from 23 s (24 atoms, 36 k-points, bands at 1 k-point) to 6.2 min (72 atoms, 12 k-points, bands at 17 k-points, cell with vacuum) on 16 vCPUs (AMD EPYC), summing to 17 min.", "Our DFT code, HSE06 single point with band energies (24 atoms, 36 k-points, bands at 2 k-points, spin-polarised): 9.3 min on 32 vCPUs (AMD EPYC).", "Our DFT code, HSE06 single point, unfinished, 2 runs (48 atoms, spin-polarised, cell with vacuum): 6.0 h (6 k-points) and 6.0 h (4 k-points) on 16 vCPUs (AMD EPYC).", "Our DFT code, HSE06 single point, unfinished (48 atoms, 9 k-points, spin-polarised, cell with vacuum): 5.0 h on 32 vCPUs (AMD EPYC).", "Our DFT code, r²SCAN single point, 2 runs (72 atoms, spin-polarised, cell with vacuum): 7.9 min (9 k-points) and 21 min (36 k-points) on 16 vCPUs (AMD EPYC).", "Our DFT code, r²SCAN relaxation in a fixed cell, 2 runs (spin-polarised, cell with vacuum, 6 steps): 5.9 min (48 atoms, 4 k-points) and 22 min (72 atoms, 9 k-points) on 16 vCPUs (AMD EPYC).", "Together these used 419 vCPU-hours.", "These runs were for 8 cuts of its faces together."]}}